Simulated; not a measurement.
{"title": "The residual resistivity of Ir (fcc) with Zn on sites of Ir, 2.9 for each 100 of all its sites", "composition, at.%": {"Ir": 97.1, "Zn": 2.9}, "the perfect crystal": "Ir (fcc), Fm-3m (225)", "series": ["The residual resistivity of Ir (fcc) with Zn on sites of Ir", "The residual resistivity of Ir (fcc) with defects, about 3 for each 100 of all the crystal's sites", "The residual resistivity of metals with Zn on sites of the host, about 3 for each 100 of all the crystal's sites"], "method": "The Kubo–Greenwood formula, summed by our own script on the levels and velocities of plane-wave PAW DFT in VASP 6.6.1, in r²SCAN, PBEsol and LDA, all on structures that PBEsol relaxed at 400 eV on 2×2×2 k-points. Each method has one self-consistent run on each cell, on 8 other inequivalent k-points, at 400 eV, with a Gaussian smearing of 0.1 eV and the PBE PAW datasets Zn and Ir. The runs have no spin, and no moments were tried. A periodic cell conducts perfectly by itself, so each one's conductivity, as a mean over directions, was summed with an added scattering rate η of 0.1 to 0.5 eV (a Lorentzian's half width), and fitted to 1/(ρ + aη) + cη. The result is the cells' mean ρ, and the extrapolation is our own. The atoms are at rest, so it leaves out phonons, as well as grain boundaries, surfaces, spin–orbit coupling and localisation beyond the cell.", "structures found by": "Three supercells of different shapes each had 208 Ir sites. In each, 6 random Ir atoms were replaced by Zn. Each cell was shaken and relaxed on the learned potential PET-MAD, and PBEsol then relaxed its atoms and its cell. The disorder is frozen in, and wasn't annealed. We didn't calculate whether the crystal would hold so much, or would hold it in this form, so a real film may instead have other defects, clusters or a second phase.", "our tests": "We compared about 680 of our results with about 3 defects for each 100 sites, in PBEsol, with the dilute limit by another method and program, which they needn't match exactly. In hosts with ample carriers, about 530 defects with no spin gave a median of 0.99 times that limit, with four fifths between 0.78 and 1.22 times, and all between 0.3 and 2.5. Another 70 weak scatterers, whose limit is under 5 µΩ·cm, gave 0.8 to 2.3 times, and 34 that were run with spin 0.2 to 1.9. In semimetals and other hosts with few carriers, 46 gave 0.1 to 3.3 times. That leaves out the cases that we call unresolved and ten whose guests lay in another place, and no larger amount was compared. The functionals share these errors, so their spread is no bound on them.", "lab check": "This method narrowly passed its lab check on crystals. r²SCAN (or PBEsol, for three with moments) was off by a factor of 1.32 on average, where our limit for passing is 1.35, against the measured residual resistivities of 21 crystals with 2 to 26% of vacancies or solutes. It gave 0.6 to 1.3 times the measured value, but 3.5 times for one nitride whose perfect crystal is unstable. It put in the right order all ten pairs that differ only in amount, and whose measured values differ by over 20%. None had interstitials or exchanged atoms, and none was of NiAl, TiN, Ru, Mo, Rh or Ir.", "results": {"r²SCAN": {"the residual resistivity, in µΩ·cm": 11.2, "the same from each cell alone, µΩ·cm": [9.9, 11.8, 11.8], "the same from η of 0.2 to 0.6 eV, µΩ·cm": 11.9, "the same for the perfect crystal, which should give zero, µΩ·cm": 0.1, "states at the Fermi level, per eV and atom": 0.84, "the perfect crystal's states there": 0.81}, "PBEsol": {"the residual resistivity, in µΩ·cm": 11.3, "the same from each cell alone, µΩ·cm": [10.1, 12.0, 11.7], "the same from η of 0.2 to 0.6 eV, µΩ·cm": 12.0, "the same for the perfect crystal, which should give zero, µΩ·cm": 0.1, "states at the Fermi level, per eV and atom": 0.88, "the perfect crystal's states there": 0.84}, "LDA": {"the residual resistivity, in µΩ·cm": 11.2, "the same from each cell alone, µΩ·cm": [10, 11.8, 11.8], "the same from η of 0.2 to 0.6 eV, µΩ·cm": 11.9, "the same for the perfect crystal, which should give zero, µΩ·cm": 0.1, "states at the Fermi level, per eV and atom": 0.88, "the perfect crystal's states there": 0.84}}, "the methods' range, as % of their mean": 1, "the resistivity over the number of defects for each 100 of all the sites, µΩ·cm": {"r²SCAN": 3.9, "PBEsol": 3.9, "LDA": 3.9}, "each element's rough share of the states at the Fermi level within the atoms' spheres, in r²SCAN, %": {"Ir": 100, "Zn": 0}, "the relaxed cells, in PBEsol": {"density, g/cm³": 22.2, "the perfect crystal's density, g/cm³": 22.6, "swelling over the perfect crystal with as many sites, % by volume (unsure by 0.5 points or more)": -0.1, "the largest principal strain of any cell against the perfect crystal, at equal volumes, % (unsure by up to 2 points)": 0.1, "rms move of the atoms from their sites, Å": 0.01, "shortest and typical distance from an atom of the first element to the nearest of the second, Å": {"Zn–Zn": [2.67, 4.48], "Zn–Ir": [2.69, 2.7], "Ir–Ir": [2.67, 2.7]}}, "the first cell": {"vectors, Å": [[3.836, -9.58, 9.58], [3.831, -7.665, -11.496], [13.411, 5.745, 0.003]], "atoms, Å": [["Zn", 15.33, -0.01, -3.84], ["Zn", 11.5, -7.67, 7.67], ["Zn", 3.84, -1.9, -1.89], ["Zn", 11.49, 1.92, 1.92], ["Zn", 3.83, -0.02, 0.0], ["Zn", 3.83, -1.91, 1.9], ["Ir", 17.26, -3.84, -9.57], ["Ir", 17.25, -5.76, -7.66], ["Ir", 17.25, -7.67, -5.75], ["Ir", 15.33, -11.5, -3.83], ["Ir", 17.24, -9.59, -3.83], ["Ir", 19.16, -7.68, -3.83], ["Ir", 15.33, -13.41, -1.91], ["Ir", 17.24, -11.51, -1.91], ["Ir", 19.16, -9.59, -1.91], ["Ir", 11.51, -5.75, -9.59], ["Ir", 13.4, -3.83, -9.58], ["Ir", 15.33, -1.93, -9.57], ["Ir", 9.58, -9.59, -7.66], ["Ir", 11.5, -7.67, -7.66], ["Ir", 13.41, -5.75, -7.66], ["Ir", 15.34, -3.84, -7.67], ["Ir", 9.58, -11.5, -5.75], ["Ir", 11.5, -9.58, -5.75], ["Ir", 13.41, -7.66, -5.75], ["Ir", 15.33, -5.75, -5.76], ["Ir", 17.24, -3.83, -5.74], ["Ir", 9.58, -13.42, -3.83], ["Ir", 11.49, -11.5, -3.83], ["Ir", 13.4, -9.59, -3.84], ["Ir", 15.33, -7.67, -3.83], ["Ir", 17.24, -5.75, -3.83], ["Ir", 9.58, -15.32, -1.92], ["Ir", 11.5, -13.43, -1.91], ["Ir", 13.41, -11.5, -1.92], ["Ir", 15.33, -9.58, -1.92], ["Ir", 17.24, -7.67, -1.91], ["Ir", 15.33, -11.49, 0.01], ["Ir", 17.25, -9.58, 0.01], ["Ir", 19.16, -7.67, 0.01], ["Ir", 5.74, -7.67, -9.59], ["Ir", 7.65, -5.77, -9.57], ["Ir", 9.58, -3.84, -9.58], ["Ir", 5.74, -9.58, -7.65], ["Ir", 7.67, -7.66, -7.67], ["Ir", 9.58, -5.75, -7.67], ["Ir", 11.5, -3.83, -7.66], ["Ir", 13.41, -1.92, -7.66], ["Ir", 15.32, 0.0, -7.65], ["Ir", 5.75, -11.5, -5.75], ["Ir", 7.67, -9.58, -5.76], ["Ir", 9.58, -7.66, -5.75], ["Ir", 11.49, -5.75, -5.74], ["Ir", 13.41, -3.83, -5.75], ["Ir", 15.33, -1.92, -5.75], ["Ir", 7.65, -11.49, -3.84], ["Ir", 9.59, -9.59, -3.83], ["Ir", 11.5, -7.67, -3.83], ["Ir", 13.41, -5.75, -3.83], ["Ir", 15.34, -3.82, -3.84], ["Ir", 7.67, -13.41, -1.92], ["Ir", 9.58, -11.5, -1.91], ["Ir", 11.5, -9.58, -1.91], ["Ir", 13.41, -7.66, -1.91], ["Ir", 15.33, -5.75, -1.92], ["Ir", 17.25, -3.83, -1.91], ["Ir", 7.67, -15.33, 0.0], ["Ir", 9.58, -13.41, 0.0], ["Ir", 11.5, -11.5, 0.0], ["Ir", 13.42, -9.59, 0.01], ["Ir", 15.33, -7.66, 0.0], ["Ir", 17.25, -5.75, 0.0], ["Ir", 13.41, -11.5, 1.93], ["Ir", 15.32, -9.59, 1.91], ["Ir", 17.24, -7.67, 1.93], ["Ir", 3.83, -7.66, -7.65], ["Ir", 5.76, -5.75, -7.67], ["Ir", 7.67, -3.83, -7.66], ["Ir", 5.75, -7.67, -5.75], ["Ir", 7.66, -5.75, -5.74], ["Ir", 9.58, -3.83, -5.75], ["Ir", 11.5, -1.92, -5.75], ["Ir", 13.41, 0.0, -5.75], ["Ir", 5.75, -9.59, -3.83], ["Ir", 7.67, -7.67, -3.84], ["Ir", 9.6, -5.74, -3.84], ["Ir", 11.49, -3.83, -3.82], ["Ir", 13.41, -1.92, -3.83], ["Ir", 5.76, -11.51, -1.91], ["Ir", 7.67, -9.58, -1.91], ["Ir", 9.57, -7.66, -1.92], ["Ir", 11.5, -5.75, -1.91], ["Ir", 13.41, -3.83, -1.91], ["Ir", 15.33, -1.92, -1.91], ["Ir", 7.67, -11.5, 0.0], ["Ir", 9.58, -9.58, 0.0], ["Ir", 11.5, -7.67, 0.0], ["Ir", 13.41, -5.75, 0.0], ["Ir", 15.33, -3.84, 0.0], ["Ir", 7.67, -13.41, 1.92], ["Ir", 9.58, -11.5, 1.92], ["Ir", 11.49, -9.58, 1.92], ["Ir", 13.41, -7.66, 1.92], ["Ir", 15.34, -5.74, 1.92], ["Ir", 17.24, -3.82, 1.92], ["Ir", 13.41, -9.58, 3.84], ["Ir", 15.33, -7.67, 3.83], ["Ir", 17.25, -5.75, 3.83], ["Ir", 3.84, -5.75, -5.75], ["Ir", 5.74, -3.83, -5.74], ["Ir", 7.67, -1.93, -5.76], ["Ir", 3.84, -7.66, -3.82], ["Ir", 5.74, -5.74, -3.83], ["Ir", 7.66, -3.84, -3.84], ["Ir", 9.57, -1.92, -3.83], ["Ir", 11.5, -0.01, -3.83], ["Ir", 13.4, 1.92, -3.83], ["Ir", 5.75, -7.66, -1.92], ["Ir", 7.66, -5.75, -1.92], ["Ir", 9.58, -3.83, -1.92], ["Ir", 11.51, -1.92, -1.92], ["Ir", 13.41, 0.0, -1.91], ["Ir", 5.75, -9.59, 0.0], ["Ir", 7.67, -7.67, 0.0], ["Ir", 9.58, -5.74, 0.0], ["Ir", 11.49, -3.83, 0.0], ["Ir", 13.41, -1.92, 0.0], ["Ir", 15.32, 0.0, -0.01], ["Ir", 5.75, -11.49, 1.92], ["Ir", 7.67, -9.58, 1.92], ["Ir", 9.58, -7.66, 1.92], ["Ir", 11.5, -5.75, 1.92], ["Ir", 13.42, -3.83, 1.92], ["Ir", 15.33, -1.92, 1.92], ["Ir", 7.67, -11.5, 3.85], ["Ir", 9.58, -9.58, 3.84], ["Ir", 11.5, -7.67, 3.85], ["Ir", 13.41, -5.75, 3.84], ["Ir", 15.33, -3.83, 3.84], ["Ir", 13.42, -7.66, 5.75], ["Ir", 15.33, -5.74, 5.76], ["Ir", 17.25, -3.84, 5.75], ["Ir", 5.75, -13.41, 3.83], ["Ir", 3.82, -3.83, -3.82], ["Ir", 5.75, -1.92, -3.84], ["Ir", 7.65, -0.01, -3.84], ["Ir", 3.84, -5.74, -1.91], ["Ir", 5.75, -3.83, -1.91], ["Ir", 7.65, -1.9, -1.91], ["Ir", 9.58, -0.01, -1.91], ["Ir", 11.48, 1.91, -1.91], ["Ir", 13.42, 3.82, -1.91], ["Ir", 3.84, -7.66, 0.0], ["Ir", 5.75, -5.74, 0.01], ["Ir", 7.67, -3.84, 0.0], ["Ir", 9.58, -1.91, 0.0], ["Ir", 11.49, 0.0, 0.0], ["Ir", 13.41, 1.91, 0.0], ["Ir", 5.76, -7.66, 1.92], ["Ir", 7.66, -5.76, 1.91], ["Ir", 9.58, -3.83, 1.92], ["Ir", 11.5, -1.91, 1.92], ["Ir", 13.42, -0.01, 1.92], ["Ir", 5.75, -9.58, 3.84], ["Ir", 7.66, -7.66, 3.83], ["Ir", 9.59, -5.75, 3.83], ["Ir", 11.5, -3.83, 3.83], ["Ir", 13.41, -1.92, 3.84], ["Ir", 15.33, 0.0, 3.84], ["Ir", 5.75, -11.51, 5.74], ["Ir", 7.67, -9.58, 5.75], ["Ir", 9.58, -7.66, 5.75], ["Ir", 11.5, -5.75, 5.75], ["Ir", 13.42, -3.84, 5.75], ["Ir", 15.33, -1.92, 5.75], ["Ir", 13.42, -5.74, 7.67], ["Ir", 15.34, -3.82, 7.67], ["Ir", 1.91, -3.83, -1.91], ["Ir", 5.76, 0.01, -1.92], ["Ir", 3.83, -3.84, 0.0], ["Ir", 5.78, -1.92, 0.0], ["Ir", 7.65, 0.0, 0.01], ["Ir", 9.58, 1.92, 0.0], ["Ir", 11.5, 3.84, -0.01], ["Ir", 3.83, -5.73, 1.91], ["Ir", 5.76, -3.83, 1.91], ["Ir", 7.65, -1.92, 1.92], ["Ir", 9.58, -0.01, 1.91], ["Ir", 3.84, -7.66, 3.83], ["Ir", 5.74, -5.74, 3.83], ["Ir", 7.67, -3.84, 3.84], ["Ir", 9.57, -1.92, 3.83], ["Ir", 11.49, -0.01, 3.84], ["Ir", 5.75, -7.67, 5.75], ["Ir", 7.66, -5.75, 5.75], ["Ir", 9.58, -3.84, 5.75], ["Ir", 11.5, -1.93, 5.75], ["Ir", 5.73, -9.58, 7.66], ["Ir", 7.68, -7.68, 7.67], ["Ir", 9.58, -5.75, 7.66], ["Ir", 1.89, -1.92, -0.01], ["Ir", 5.75, 1.92, 0.01], ["Ir", 1.9, -3.83, 1.91], ["Ir", 5.77, 0.0, 1.92], ["Ir", 3.83, -3.84, 3.83], ["Ir", 3.84, -5.75, 5.75], ["Ir", 3.83, -7.66, 7.66], ["Ir", 0.02, 0.0, 0.0]]}, "run_times": ["relaxations with the learned potential PET-MAD, and not DFT, 4 runs (208 atoms): 19 to 32 s each on 4 vCPUs (AMD EPYC, Intel Xeon).", "PBEsol relaxation, in VASP, 4 runs (208 atoms): 1,807 to 3,779 s each on 32 vCPUs (AMD EPYC).", "r²SCAN single point with optical matrix elements, in VASP, 6 runs (208 atoms): 3,081 to 11,782 s each on 32 vCPUs (AMD EPYC, Intel Xeon).", "PBEsol single point with optical matrix elements, in VASP, 6 runs (208 atoms): 2,370 to 5,039 s each on 32 vCPUs (AMD EPYC).", "LDA single point with optical matrix elements, in VASP, 6 runs (208 atoms): 1,721 to 5,689 s each on 32 vCPUs (AMD EPYC, Intel Xeon)."]}